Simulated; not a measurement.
{"formula": "Sc6ZrAl", "space_group": "Cmmm", "property": "magnetic ground state among collinear orders", "method": {"name": "r²SCAN", "program": "dft", "known_error": "On metals with no moment on V to Ni or in an f shell in our tests, it told rightly whether a magnet has a net moment or is an antiferromagnet in 4 of 7, gave moments to 7 of 18 that have no magnetic order, and made weak magnets' moments several times too large. Its competing phases and elements may have used any of our builds. Put on one zero, their energies agreed within 0.13 meV per atom in nine of ten, but about one magnetic run in fifty ended in another state."}, "notes": ["The moments are spins alone, and a site's is that within a sphere whose radius is about 0.4 of its atom's shortest bond.", "A label such as Sc3 counts that element's sites, in the structure's order."], "caution": "Some of these results are doubtful; see the notes after them.", "values": {"magnetic_order": "antiferromagnetic", "kind_of_order_is_decided_in_this_method": true, "net_moment_μB_per_formula_unit": 0.0, "site_moments_μB": {"Sc3": [0.37, -0.37]}, "list_of_orders": [{"order": "the ground state's order (spins opposed in all of the Sc3–Sc3 pairs at 3.93 Å)", "energy_meV_per_magnetic_atom": -8.8}, {"order": "no moments", "energy_meV_per_magnetic_atom": 0}]}, "structure": {"cell": {"a": 7.992, "b": 9.833, "c": 4.743}, "sites": [["Sc", "4e", 0.25, 0.25, 0], ["Sc", "4h", 0.2785, 0, 0.5], ["Sc", "4j", 0, 0.2232, 0.5], ["Zr", "2a", 0, 0, 0], ["Al", "2b", 0.5, 0, 0]], "relaxed_in": "r²SCAN", "starting_structure": "a calculated one from the Alexandria database"}, "ground_state": {"method": "r²SCAN", "program": "dft", "energy_above_hull_meV_per_atom": 102}, "notes_on_the_results": {"notes": ["By their coarse meshes of k-points, the list's energies can be several meV off.", "Spins are opposed in all of the Sc3–Sc3 pairs at 4.03 Å and in all at 4.39 Å. The spins form alternating (110) layers, 2.8 to 3.4 Å apart. DFT often gives a metal weak moments that the real one lacks, so this one's may not be real.", "This is the lowest state found from 14 collinear starts. The list's distances and energies, per magnetic atom, are from rougher runs with fewer k-points, on the structure relaxed from parallel spins. With the two compared states relaxed and with the full k-points, this state lies 14.4 meV per magnetic atom below the state without moments. The atoms that count as magnetic here are 1/3 of the Sc."]}}